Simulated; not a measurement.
{"formula": "Ta2N", "space_group": "P-31m", "property": "electric field gradients and quadrupole couplings", "method": {"name": "r²SCAN", "program": "dft", "known_error": "In our tests on 74 crystals, 83 quadrupole couplings of various elements lay typically 10% from the measured ones, and within 25% four times in five, though small ones can be far off."}, "notes": ["The gradients are for atoms at rest. Vzz is the tensor's principal value of largest size. A coupling is the size of eQVzz/h, for the isotope's tabulated quadrupole moment Q (Stone, IAEA, INDC(NDS)-0833, 2021). A site's number counts its element's sites in the structure's order.", "Spin–orbit coupling is left out, which can move the gradients at and beside Ta. In our tests it moved some heavy elements' by next to nothing, and Bi's in Bi₂Se₃ by over half."], "caution": "Some of these results are doubtful; see the notes after them.", "values": {"sites": {"Ta": {"Vzz_1e21_V_per_m2": -8.65, "asymmetry": 0.17, "isotope": "181Ta", "quadrupole_coupling_size_MHz": 663, "highest_NQR_line_MHz": 142}, "N1": {"Vzz_1e21_V_per_m2": 0.15, "asymmetry": 0.0, "Vzz_axis": "along c", "isotope": "14N", "quadrupole_coupling_size_MHz": 0.072, "highest_NQR_line_MHz": 0.054}, "N2": {"Vzz_1e21_V_per_m2": -0.23, "asymmetry": 0.0, "Vzz_axis": "along c", "isotope": "14N", "quadrupole_coupling_size_MHz": 0.112, "highest_NQR_line_MHz": 0.084}}}, "structure": {"cell": {"a": 5.292, "c": 4.928}, "sites": [["Ta", "6k", 0.3333, 0, 0.2466], ["N", "1a", 0, 0, 0], ["N", "2d", "1/3", "2/3", 0.5]], "relaxed_in": "r²SCAN", "starting_structure": "a calculated one from the Materials Project"}, "ground_state": {"method": "r²SCAN", "program": "dft", "energy_above_hull_meV_per_atom": 0, "magnetic_order": "none"}, "notes_on_the_results": {"notes": ["By Löwdin's projections, N1's p orbital along the axis of Vzz holds 1.40 electrons, and the two across it 1.39 each on average; N2's p orbital along the axis of Vzz holds 1.40 electrons, and the two across it 1.39 each on average. These counts move charge from anions to cations, so they compare only between sites with like neighbours, and to about 0.03 electron. So small an imbalance says little about the gradient.", "At Ta, a coarser mesh of k-points may change the gradient by up to a quarter, or by 0.04 × 10²¹ V/m² where it is small."]}, "run_times": {"this_property": ["r²SCAN single point with electric field gradients, 2 runs (9 atoms): 8 s (1,872 k-points) and 32 s (4,116 k-points) on 16 vCPUs (Intel Xeon).", "r²SCAN single point (9 atoms, 10×10×10 k-mesh): 10 s on 4 vCPUs (AMD EPYC).", "Together these used 11 vCPU-minutes."]}}